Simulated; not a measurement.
{"what": "The least recoil energy that knocks Mg off a surface, as in sputtering and in the ion step of plasma atomic layer etching", "surface": "bare MgO(100), then modified (O replaced by 2 F: 4 in the cell, or 2.8 per nm²)", "kick": "It's given to the Mg atom, along the outward normal.", "series": "Other records change the material, its ending, the modifier, its coverage, the kicked atoms or the angle.", "method": "Born–Oppenheimer molecular dynamics in plane-wave PAW DFT, with r²SCAN in VASP, a cutoff of 400 eV and no dipole correction. It has Γ alone, Gaussian smearing of 0.08 eV, whose free energy it follows, and the PAW files F, Mg and O.", "search": "The kicked atoms are given one common velocity, and the rest start still, at 0 K. Velocity Verlet moves them on VASP's forces, with no thermostat and a time step that keeps each move under about 0.1 Å. As bonds stretch, the electrons are solved again from spin-polarised starts, and a lower state is taken. A trial near the threshold then goes back to about where that state became the lower. The energy that it still gains is added to the outward motion of the kicked atoms and their ligands. A trial ends once the leading atom has turned back, or has come clear, with whatever it carries, by 2.5 Å more than the covalent radii's sum and at least 4 Å, or by 0.8 Å less once it's over the whole slab and pulled by under 0.2 eV/Å. One that does neither in 1.6 ps or 700 steps, or that nears the slab's next image, counts as not leaving. One that is clear counts as leaving if it has energy to spare. That is its kinetic energy along the normal, less the binding that remains and the numerical drift of the total energy, of which a hot molecule, or one with atoms that weren't kicked, is charged only its rise's share. The binding comes from the slab and the fragment calculated apart, each neutral and as it stands. Kicks are tried until one that takes it off and one that doesn't lie within 6%. That assumes that a stronger kick never does less, which can fail where the atom runs into others or can take them with it. Where that seemed likely, a weaker kick was tried too.", "limits": "This is one site and one direction, and counts only the first flight. What leaves is taken to be neutral, and the electrons stay in their lowest state that was found. Their total spin is free to change, which a real flight may be too quick for, and would then cost more. There are no vibrations, which would spread the threshold, and no spin–orbit coupling, which would lower it for a heavy open-shell atom. It isn't the ion energy at which sputtering begins, since an ion passes on only part of its energy, and that has to be turned outwards.", "check_against_measurements": "Three thresholds in r²SCAN were checked against electron-beam damage. A threshold's largest part is the energy to free an atom, which was checked by 24 elements' cohesive energies, without zero-point or spin–orbit terms. In r²SCAN those are a mean of 0.36 eV (6%) off, and the differences between elements 0.51 eV (25%), of which 94% have the right sign. The three thresholds meet the marks that were set beforehand, and those differences miss theirs, of 20%. Neither check has a surface of this sort, so it's unchecked.", "slab": "Mg₄₈F₈O₄₄, over 141 Å². The slab was cut from the bulk crystal, with 3 planes, of which the lowest is held. Its back is bare and relaxed. The modified layer is the lowest, in r²SCAN+rVV10 in our DFT code, of those that learned potentials proposed after 13,207 trial structures. A plasma leaves a layer that is less ordered, and often thicker. Its lattice is r²SCAN+rVV10's, from our DFT code. Its free atoms were relaxed in r²SCAN in VASP, to a largest force of 0.03 eV/Å.", "threshold_in_r²SCAN": {"eV": 15.8, "between_eV": [15.37, 16.22], "found": "where the spare energy vanishes, by interpolation", "the_Mg_leaves_just_above_it_as": "Mg", "ratio_to_the_frozen_removal_energy": 1.12}, "the_kicked_atoms": {"about": "In r²SCAN, before the kick. Bonds are judged by distance, up to 1.25 times the covalent radii's sum, but none is counted between a compound's cations, and only one for an H on a non-metal. Bader's charges scatter by about 0.1 e between like atoms.", "kicked_mass_Da": 24.3, "depth_of_the_Mg_under_the_highest_atom_Å": 0.0, "bonds_to_the_rest_Å": {"Mg–F": [1.95, 1.95, 1.96, 1.96]}, "Bader_charges_e": {"the_kicked_Mg": 1.74, "mean_of_the_atoms_that_hold_it": {"F": -0.87}}, "the_slab's_gap_on_these_k_points_eV": 4.37}, "frozen_removal_energy": {"about": "The energy to take the kicked atoms far away with every atom frozen, theirs and the slab's, as single points on the r²SCAN structure. The slab and the free atoms are each neutral, and each the lowest that a few starting spins led to. The other methods start from r²SCAN's electronic states, and only rVV10 has long-range dispersion. Nothing relaxes, so it's more than a desorption energy.", "eV": {"r²SCAN": 14.06, "r²SCAN+rVV10": 14.15, "PBEsol": 13.15, "RPBE": 12.11, "HSE06": 14.46}, "the_methods": "agree that it costs energy", "spread_eV": 2.35, "spread_%_of_r²SCAN's": 16.7, "moments_in_r²SCAN_μB": {"free Mg": 0, "the slab that is left": 1.66}, "note": "A level of the slab's is partly filled, by the smearing or at only some k-points, so its moment isn't an isolated vacancy's."}, "trials_in_r²SCAN": [{"kick_eV": 15.37, "outcome": "Mg comes clear, but would fall back", "after_fs": 72, "steps_calculated": 52, "highest_rise_Å": 4.26, "kinetic_energy_along_the_normal_eV": 1.01, "binding_that_remains_eV": 1.59, "spare_eV": -0.54, "gained_by_changes_of_spin_state_eV": 0.03, "drift_of_the_total_energy_%_of_the_kick": -0.3}, {"kick_eV": 16.22, "outcome": "Mg leaves", "after_fs": 63, "steps_calculated": 52, "highest_rise_Å": 4.27, "kinetic_energy_along_the_normal_eV": 1.92, "binding_that_remains_eV": 1.47, "spare_eV": 0.5, "gained_by_changes_of_spin_state_eV": 0.03, "drift_of_the_total_energy_%_of_the_kick": -0.3}, {"kick_eV": 19.98, "outcome": "Mg leaves", "after_fs": 47, "steps_calculated": 53, "highest_rise_Å": 4.29, "kinetic_energy_along_the_normal_eV": 5.94, "binding_that_remains_eV": 1.21, "spare_eV": 4.75, "gained_by_changes_of_spin_state_eV": 0.01, "drift_of_the_total_energy_%_of_the_kick": -0.1}], "the_slowest_flight_that_left": {"about": "In r²SCAN, after the kick of 16.22 eV. The rise, the kinetic energy and the pull are along the normal, for the centre of mass of the kicked atoms with any ligands that hung on them, less any that have broken away. Their moment is that within the PAW spheres, which hold only part of it.", "columns": ["fs", "rise_Å", "kinetic_energy_eV", "the_cell's_potential_energy_eV", "pull_back_eV_per_Å", "moment_μB"], "rows": [[4.79, 0.54, 15.49, 0.73, 2.87, 0.0], [9.8, 1.08, 13.13, 3.01, 5.71, 0.0], [14.41, 1.52, 10.33, 5.64, 6.66, 0.0], [20.87, 2.05, 6.99, 8.65, 5.08, 0.08], [28.7, 2.58, 4.94, 10.52, 2.85, 0.19], [36.25, 3.03, 3.86, 11.47, 2.14, 0.22], [46.64, 3.56, 2.86, 12.05, 1.63, 0.23], [56.58, 4.01, 2.22, 12.26, 1.24, 0.22]], "hardest_pull_eV_per_Å": 6.67, "at_a_rise_of_Å": 1.61, "as_Mg_comes_clear": {"angle_from_the_normal_deg": 0, "kinetic_energy_of_its_sideways_motion_eV": 0.0, "kinetic_energy_of_the_slab_eV": 1.81, "largest_move_of_an_atom_of_the_slab_Å": 0.56}}, "least_energy_of_a_particle_that_could_give_the_kick": {"about": "By the kinematics of one elastic head-on collision, from the r²SCAN threshold. They hold only for one direct hit from behind the atom, as by an electron that has crossed a thin foil, and aren't thresholds for a plasma's ions.", "an_ion_eV": {"He": 32.6, "Ne": 15.9, "Ar": 16.8, "Kr": 22.7, "Xe": 30.0}, "an_electron_keV": 152.0}, "tests_of_the_method": {"The frozen removal energy in r²SCAN on a shifted 2×2 mesh": {"eV": 14.09, "difference_eV": 0.03, "difference_%": 0.2}}, "structure": {"about": "In Å, with atoms counted from 0.", "cell": [[11.866, 0.0, 0.0], [0.0, 11.866, 0.0], [0.0, 0.0, 20.1]], "symbols": ["Mg", "Mg", "Mg", "Mg", "Mg", "Mg", "Mg", "Mg", "Mg", "Mg", "Mg", "Mg", "Mg", "Mg", "Mg", "Mg", "O", "O", "O", "O", "O", "O", "O", "O", "O", "O", "O", "O", "O", "O", "O", "O", "Mg", "Mg", "Mg", "Mg", "Mg", "Mg", "Mg", "Mg", "Mg", "Mg", "Mg", "Mg", "Mg", "Mg", "Mg", "Mg", "O", "O", "O", "O", "O", "O", "O", "O", "O", "O", "O", "O", "O", "O", "O", "O", "Mg", "Mg", "Mg", "Mg", "Mg", "Mg", "Mg", "Mg", "Mg", "Mg", "Mg", "Mg", "Mg", "Mg", "Mg", "Mg", "O", "O", "O", "O", "O", "O", "O", "O", "O", "O", "F", "O", "O", "F", "F", "F", "F", "F", "F", "F"], "positions": [[11.847, 11.859, 2.04], [11.847, 2.96, 2.04], [11.847, 5.926, 2.04], [11.847, 8.892, 2.04], [2.948, 11.859, 2.04], [2.948, 2.96, 2.04], [2.948, 5.926, 2.04], [2.948, 8.892, 2.04], [5.915, 11.859, 2.04], [5.915, 2.96, 2.04], [5.915, 5.926, 2.04], [5.915, 8.892, 2.04], [8.881, 11.859, 2.04], [8.881, 2.96, 2.04], [8.881, 5.926, 2.04], [8.881, 8.892, 2.04], [1.464, 1.476, 2.0], [1.464, 4.442, 2.0], [1.464, 7.408, 2.0], [1.464, 10.375, 2.0], [4.431, 1.476, 2.0], [4.431, 4.442, 2.0], [4.431, 7.408, 2.0], [4.431, 10.375, 2.0], [7.397, 1.476, 2.0], [7.397, 4.442, 2.0], [7.397, 7.408, 2.0], [7.397, 10.375, 2.0], [10.364, 1.476, 2.0], [10.364, 4.442, 2.0], [10.364, 7.408, 2.0], [10.364, 10.375, 2.0], [1.473, 1.462, 4.134], [1.473, 4.457, 4.134], [1.496, 7.44, 4.082], [1.495, 10.344, 4.082], [4.422, 1.461, 4.134], [4.423, 4.457, 4.134], [4.399, 7.44, 4.082], [4.399, 10.343, 4.082], [7.402, 1.481, 4.101], [7.402, 4.438, 4.101], [7.383, 7.417, 4.134], [7.382, 10.366, 4.134], [10.359, 1.481, 4.101], [10.359, 4.438, 4.101], [10.378, 7.417, 4.134], [10.378, 10.367, 4.134], [11.839, 11.867, 4.118], [11.85, 2.959, 4.126], [11.839, 5.917, 4.118], [11.864, 8.892, 4.168], [2.948, 11.842, 4.168], [2.948, 2.959, 4.139], [2.948, 5.942, 4.168], [2.947, 8.892, 4.055], [5.923, 11.866, 4.118], [5.912, 2.959, 4.126], [5.923, 5.918, 4.118], [5.897, 8.892, 4.168], [8.881, 11.856, 4.126], [8.881, 2.959, 4.108], [8.881, 5.928, 4.126], [8.881, 8.892, 4.139], [11.766, 11.939, 6.181], [11.845, 2.959, 6.202], [11.766, 5.844, 6.181], [11.802, 8.892, 6.415], [2.948, 11.902, 6.416], [2.948, 2.959, 6.212], [2.947, 5.881, 6.416], [2.947, 8.892, 8.068], [5.995, 11.939, 6.181], [5.917, 2.959, 6.202], [5.995, 5.844, 6.181], [5.958, 8.892, 6.415], [8.881, 11.861, 6.202], [8.881, 2.959, 6.188], [8.881, 5.923, 6.202], [8.881, 8.892, 6.212], [1.446, 1.471, 6.264], [1.446, 4.448, 6.264], [4.449, 1.471, 6.264], [4.449, 4.448, 6.264], [7.416, 1.494, 6.234], [7.416, 4.424, 6.234], [7.392, 10.393, 6.264], [10.345, 1.494, 6.234], [10.345, 4.424, 6.234], [10.369, 10.393, 6.264], [1.318, 10.521, 6.061], [7.392, 7.391, 6.264], [10.369, 7.391, 6.264], [13.183, 7.262, 6.061], [4.903, 8.892, 8.044], [4.576, 10.521, 6.061], [4.576, 7.262, 6.061], [2.949, 6.938, 8.044], [2.948, 10.847, 8.044], [0.994, 8.892, 8.044]], "held_atoms": [0, 1, 2, 3, 4, 5, 6, 7, 8, 9, 10, 11, 12, 13, 14, 15, 16, 17, 18, 19, 20, 21, 22, 23, 24, 25, 26, 27, 28, 29, 30, 31], "kicked_atoms": [71], "direction_of_the_kick": [0, 0, 1], "moves_of_over_0.2_Å_by_the_end_of_the_trial_at_16.22_eV": {"Mg 67": [0.18, 0.0, 0.32], "Mg 68": [0.0, -0.19, 0.31], "Mg 70": [0.0, 0.18, 0.31], "Mg 71": [-0.01, 0.0, 4.27], "Mg 75": [-0.19, 0.0, 0.31], "F 94": [0.38, 0.0, 0.4], "F 97": [0.0, -0.39, 0.4], "F 98": [0.01, 0.38, 0.4], "F 99": [-0.4, 0.0, 0.4]}}, "run_times": ["r²SCAN relaxation in VASP (100 atoms): 491 s on 16 vCPUs (AMD EPYC).", "single point in VASP (r²SCAN), 7 runs (99 to 100 atoms): 115 to 4,723 s each on 16 vCPUs (AMD EPYC, Intel Xeon).", "single points of a free atom or molecule in VASP, in several spin states (r²SCAN) (1 atoms): 22 s on 16 vCPUs (AMD EPYC).", "a leg of a r²SCAN trajectory in VASP, 12 runs (100 atoms): 1,999 to 6,700 s each on 16 vCPUs (AMD EPYC, Intel Xeon).", "single points in VASP (r²SCAN, r²SCAN+rVV10, PBEsol, RPBE), 2 runs (99 to 100 atoms): 127 to 1,306 s each on 16 vCPUs (AMD EPYC).", "single points of a free atom or molecule in VASP, in several spin states (r²SCAN, r²SCAN+rVV10, PBEsol, RPBE) (1 atoms): 121 s on 16 vCPUs (Intel Xeon).", "r²SCAN single point in VASP, with Bader's charges by critic2 (100 atoms): 137 s on 16 vCPUs (AMD EPYC).", "single points in VASP (r²SCAN, HSE06), 2 runs (99 to 100 atoms): 379 to 1,336 s each on 16 vCPUs (AMD EPYC).", "single points of a free atom or molecule in VASP, in several spin states (r²SCAN, HSE06) (1 atoms): 31 s on 16 vCPUs (AMD EPYC)."]}